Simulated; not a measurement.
{"formula": "NiMnF6", "space_group": "R-3", "property": "magnetic ordering temperature, exchange couplings and magnons", "method": {"name": "r²SCAN+U (U = 2.4 eV on Ni and 1.7 eV on Mn) fit to collinear orders' energies, with a classical Monte Carlo", "program": "The DFT code and UppASD 6.0.2", "known_error": "On oxides and fluorides with a U it was mostly too low, and came within a quarter of the measured ordering temperature for 7 of 9 in our first test but only 1 of 11 in a second, where it gave 0.1 to 2 times the measured one, and it was far too high for a ferromagnetic iodide."}, "notes": ["The couplings are from the energies of collinear orders, with the relaxed crystal held. 18 runs were made, in cells of up to 32 atoms. The k-meshes have 30 to 100 points.", "The Curie–Weiss temperature is much rougher than an ordering temperature, and can have the wrong sign where couplings compete.", "A coupling's neighbours are the number of such pairs that an atom of its first site has, on average.", "With a U the couplings and magnons may still be too strong. Classical spins order too low, which can hide that in the temperature.", "The remaining notes are on the crystal's structure and ground state.", "In our tests on five chlorides and bromides, the gap in r²SCAN with a U was up to 1.5 eV too narrow. We have tested no fluoride, whose gap may be several eV too narrow.", "r²SCAN+U can choose the wrong magnetic order, or give one to a crystal that really has none."], "structure": {"cell": {"a": 4.905, "c": 13.206}, "sites": [["Ni", "3a", 0, 0, 0], ["Mn", "3b", 0, 0, 0.5], ["F", "18f", 0.0185, 0.3796, 0.2462]], "relaxed_in": "r²SCAN+U (U = 2.4 eV on Ni and 1.7 eV on Mn)", "starting_structure": "a calculated one from the Materials Cloud three-dimensional crystals database, as copied in the data set Massive Atomic Diversity"}, "values": {"curie_temperature_K": 45, "mean_field_temperature_K": 63, "curie_weiss_temperature_K": 60, "model_keeps_the_order": true, "magnon_bandwidth_meV": 27, "spin_wave_stiffness_meV_Å2": 26, "exchange_stiffness_pJ_per_m": 0.58, "mean_spins_with_what_they_induce_μB": {"Ni": 2.0, "Mn": 3.0}, "chief_couplings": [{"pair": "Ni–Mn", "distance_Å": 3.59, "neighbours": 6, "J_meV": 2.68}, {"pair": "Ni–Ni", "distance_Å": 4.9, "neighbours": 6, "J_meV": -0.07}, {"pair": "Ni–Ni", "distance_Å": 5.23, "neighbours": 6, "J_meV": 0.1}, {"pair": "Ni–Ni", "distance_Å": 7.17, "neighbours": 6, "J_meV": -0.19}, {"pair": "Mn–Mn", "distance_Å": 4.9, "neighbours": 6, "J_meV": 0.09}, {"pair": "Mn–Mn", "distance_Å": 5.23, "neighbours": 6, "J_meV": 0.1}, {"pair": "Mn–Mn", "distance_Å": 7.17, "neighbours": 6, "J_meV": 0.03}]}, "measured": ["Measured: Curie temperature 39 K (ordered VF3 type).", "Measured: Curie-Weiss temperature 44 K (LiSbF6 type)."], "ground_state": {"method": "r²SCAN+U", "program": "dft", "energy_above_hull_meV_per_atom": 0, "magnetic_order": "ferromagnetic"}, "notes_on_the_results": {"notes": ["They are fitted to E = −Σ J e·e over pairs of unit vectors, so a positive J favours parallel spins. There are 9 couplings, out to 7.2 Å, which take in those of longer bonds. Of the couplings, 2 are too small to tell from none, and taken as none. The fit misses the energies by 0.03 meV per spin, where those energies span 16 meV per spin.", "All of one atom's couplings add up to: Ni +15.1, Mn +17.4 meV.", "In the model this order is stable against every small turn, so no spiral, canting or other order lies lower.", "The magnons are from linear spin-wave theory without anisotropy. Their stiffness is the geometric mean of three principal values that run from 24 to 32 meV Å².", "With the same couplings, quantum spins that all had one S would have mean-field and Curie–Weiss temperatures (S + 1)/S times as large as these classical ones. But the model's moments differ in size, and if the real spins do too, no such factor holds."]}, "run_times": {"this_property": ["r²SCAN+U single point, 8 runs (spin-polarised): from 13 s (8 atoms, 100 k-points) to 71 s (16 atoms, 60 k-points) on 4 vCPUs, summing to 3.8 min.", "r²SCAN+U single point, 10 runs (spin-polarised): from 8 s (16 atoms, 60 k-points) to 30 s (32 atoms, 30 k-points) on 16 vCPUs, summing to 3.0 min.", "UppASD, classical Heisenberg Monte Carlo temperature scan with the model's ground state and spin waves (2 spins and 24 couplings per cell, supercells of some thousands of spins): 43 s on 16 vCPUs (AMD EPYC).", "Together these used 74 vCPU-minutes."]}}